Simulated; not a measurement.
{"step": "Co(iPr-dad)* → Co(CH3CH(CH3)NCHCNCH(CH3)CH3)* + H*", "abbreviations": {"iPr-dad": "1,4-diisopropyl-1,4-diazabutadiene, C8H16N2"}, "face": "CoSi₂(111)", "about": "Part of a network of reactions for the thermal atomic layer deposition of CoSi2 on itself. The slab was cut from the crystal at rev-vdW-DF2's lattice (a = 5.349 Å), and is 10.7 Å thick, with its lowest 50% of atoms held and Si outermost. In rev-vdW-DF2 it had the lowest surface energy of 18 endings of 9 low-index faces that aren't polar, each in its smallest cell, at chemical potentials midway between those of the film's equilibria with its two neighbouring solids. In rev-vdW-DF2's tests of this slab with Cl, CO and an adatom, a finer k-mesh than the energies' moved an energy of adsorption by up to 0.02 eV (1.6%), a wider cell (where the site was the same) by 0.01 eV (1.2%), and more held layers by 0.09 eV (7.5%), where the percentages are of those energies' mean size.", "method": "Plane-wave PAW DFT in our DFT code. rev-vdW-DF2 made the structures and vibrations, from starts that learned potentials proposed, and r²SCAN+rVV10, optB88-vdW and RPBE are single points on those structures. optB88-vdW is close kin to rev-vdW-DF2, so their agreement shows little, and RPBE has no dispersion, so it binds large fragments too weakly. A star marks what is adsorbed. Each fragment is alone in its cell on a clean face, where a film that grows is crowded and rough. Energies are electronic, with no zero-point energy unless they say so. The slab is Co48Si96, with its lowest 72 atoms held, in a cell of 1.49 nm² by 30 Å, with a dipole correction. Its k-mesh is 2×2 shifted for structures and 3×3 shifted for energies, which are extrapolated from a Gaussian smearing of 0.2 eV. Each energy had a search for lower electronic states. rev-vdW-DF2's also tested for a magnet, and the other methods have spin only where it found one. Wavenumbers are with the slab held still, so by the reduced mass the stretch of a bond to one of its atoms is too low, by up to about half where that atom is much the lighter. Reactants and products are each at their lowest found, and apart, from runs that aren't among those timed here. Atoms count as bonded within 1.22 times the sum of their covalent radii plus 0.1 Å, and hollows of different stacking aren't told apart.", "search": "The learned potential PET-MAD began 18 scans and 40 guesses with the bonds half made, and refined the lowest, which it also tried at 24 other places. Another learned potential climbed from 32 copies of the lowest tops. DFT tried 3 of the lowest paths, and a lower one may exist. Moves between sites and conformers are taken to be faster than the step. One calculator jumped between all these structures, which is the likely cause of any warning on its trajectory's energy.", "known_errors": ["Against 15 barriers of small molecules on Ru, Rh, Ir and NiAl, derived from measurements (three are those of functionals that match molecular beams, one of them RPBE), the mean absolute error was 0.41 eV (46% of the mean size) in rev-vdW-DF2, 0.50 (55%) in r²SCAN+rVV10, 0.35 (39%) in optB88-vdW and 0.16 (18%) in RPBE. On average rev-vdW-DF2 put the 7 from the gas 0.56 eV (77%) too low, the 5 splittings on the surface 0.29 eV (31%) too low and the 3 recombinations 0.28 eV (22%) too high. In rev-vdW-DF2, 29 differences between them of over 0.2 eV (0.87 on average) were 58% off, and 86% had the right sign. So rev-vdW-DF2 missed our pass mark (0.2 eV and 25%, with differences under 50% off and 85% right in sign). RPBE met it. Trends between faces are barely tested. No measured case had a halogen, a precursor or a large ligand, or was on Mo or a silicide.", "In all 26 whole reactions that were checked against tabulated enthalpies (of metal halides, carbonyls and RuO₄), all four methods put the way from the gaseous precursor to the film too far uphill, by a mean 1.6 to 1.9 eV a molecule (47% to 57% of the mean size). Their spread doesn't show this error, and how it's shared among the steps is unknown.", "A random 162 steps were searched again on PET-MAD alone, about three times as hard and from another seed. In rev-vdW-DF2 its top was over 0.1 eV lower (about 14% of a typical barrier) in 24, and that much higher in 11. Only 10 of the lower ones were converged saddles that lead to the products, and those were at most 0.5 eV lower.", "As a test of the program alone, VASP made r²SCAN+rVV10 single points on the same structures for 1099 steps of smaller fragments without spin. Its barriers differed from our DFT code's by a mean 0.004 eV (0.6% of their mean size), and by at most 0.03."], "outcome": "The top is a saddle that was converged on DFT's forces, with a negative curvature along its mode. DFT relaxations from its two sides gave the structures before and after it. Those could stop at 0.05 eV/Å, so either may be a shelf and no true minimum.", "top_above_the_reactants_eV": {"rev-vdW-DF2": 1.0, "r²SCAN+rVV10": 0.89, "optB88-vdW": 1.17, "RPBE": 0.99, "range": "0.28 eV, 28% of their mean size (0.28 eV without RPBE)"}, "reaction_energy_eV": {"rev-vdW-DF2": -0.28, "r²SCAN+rVV10": -0.48, "optB88-vdW": -0.11, "RPBE": -0.34, "range": "0.37 eV, 122% of their mean size (0.37 eV without RPBE)", "signs": "agree"}, "rates": {"about": "By transition-state theory, at kT/h over the highest in free energy of the top and the two sides, with no tunnelling, diffusion or count of equivalent paths. Where two fragments meet, a constant is per site, and is to be multiplied by both coverages. The adsorbate's atoms vibrate harmonically on a rigid slab, with imaginary modes and those under 50 cm⁻¹ raised to that, which understates the entropy of what is loosely bound.", "°C": [200, 300, 400], "forward": {"rev-vdW-DF2_zero_point_change_to_the_top_eV": -0.18, "rev-vdW-DF2_prefactor_over_the_top_at_300_°C_per_s": "1.3e+13", "log10_rate_constant_per_s": {"rev-vdW-DF2": [4.3, 5.9, 7.0], "r²SCAN+rVV10": [5.4, 6.8, 7.8], "optB88-vdW": [2.4, 4.4, 5.7], "RPBE": [4.4, 6.0, 7.1], "range": [3.0, 2.4, 2.1], "range_without_RPBE": [3.0, 2.4, 2.1]}}, "backward": {"rev-vdW-DF2_zero_point_change_to_the_top_eV": -0.04, "rev-vdW-DF2_prefactor_over_the_top_at_300_°C_per_s": "6.6e+12", "log10_rate_constant_per_s": {"rev-vdW-DF2": [-0.5, 1.9, 3.6], "r²SCAN+rVV10": [-1.5, 1.0, 2.8], "optB88-vdW": [-0.5, 1.9, 3.5], "RPBE": [-0.9, 1.5, 3.3], "range": [1.0, 0.9, 0.8], "range_without_RPBE": [1.0, 0.9, 0.8]}}}, "in_rev-vdW-DF2": {"apart": {"Co(iPr-dad)*": "Co to 3 Co and 4 Si; N to 1 Si (×2)", "Co(CH3CH(CH3)NCHCNCH(CH3)CH3)*": "Co to 3 Co and 4 Si; N to 1 Si (×2); C to 1 Co and 1 Si", "H*": "H to 1 Co and 1 Si"}, "along_the_path": {"before": {"eV_against_the_top_on_the_structures_mesh": -0.09, "parting_C13–H14_Å": 1.19, "bonded": "Co to 3 Co and 4 Si; N to 1 Si (×2); C to 1 Co and 1 Si; H to 1 Co"}, "top": {"eV_against_the_top_on_the_structures_mesh": 0.0, "parting_C13–H14_Å": 1.52, "bonded": "Co to 3 Co and 4 Si; N to 1 Si (×2); C to 1 Co and 1 Si; H to 1 Co and 1 Si"}, "after": {"eV_against_the_top_on_the_structures_mesh": -0.05, "parting_C13–H14_Å": 1.9, "bonded": "Co to 3 Co and 4 Si; N to 1 Si (×2); C to 1 Co and 1 Si; H to 1 Co and 1 Si"}}, "at_the_top": {"bonds_to_the_slab_Å": {"Co1–Si(s)": [2.22, 2.28, 2.32, 2.8], "Co1–Co(s)": [2.44, 2.53, 2.61], "N12–Si(s)": [1.8], "C13–Co(s)": [2.04], "C13–Si(s)": [2.25], "H14–Co(s)": [1.59], "H14–Si(s)": [1.9], "N17–Si(s)": [1.86]}, "own_bonds_Å": {"C2–C6": 1.52, "C6–C8": 1.53, "C6–N12": 1.47, "Co1–C13": 2.05, "N12–C13": 1.39, "Co1–C15": 2.03, "C13–C15": 1.42, "Co1–N17": 2.06, "C15–N17": 1.38, "N17–C18": 1.49, "C18–C20": 1.53, "C18–C24": 1.52}, "bader_charge_e": -1.54, "bader_charges_e": {"Co1": -0.0, "C2": 0.02, "C6": 0.36, "C8": 0.02, "N12": -1.36, "C13": 0.09, "C15": 0.3, "N17": -1.32, "C18": 0.32, "C20": 0.02, "C24": 0.02}, "work_function_eV": {"clean": 5.15, "with_it": 4.06}, "d_band_centre_of_the_bonded_atoms_when_clean_eV": -1.25, "largest_move_of_a_slab_atom_Å": 0.36, "wavenumbers_cm-1": "625i 43 62 75 85 94 117 155 171 191 211 222 227 232 242 244 265 269 300 352 389 400 415 479 506 525 557 606 658 708 748 836 845 902 907 911 927 941 960 1067 1091 1113 1116 1149 1154 1160 1188 1247 1292 1298 1326 1348 1349 1365 1368 1373 1393 1426 1428 1430 1432 1443 1444 1450 1454 1554 2827 2917 2933 2938 2941 2942 3000 3005 3008 3009 3012 3018 3018 3021 3090", "structure_Å": "Co1 0.00 0.00 0.74; C2 -1.49 -4.09 3.13; H3 -2.41 -4.55 2.73; H4 -1.30 -4.50 4.13; H5 -0.65 -4.39 2.48; C6 -1.64 -2.58 3.19; H7 -0.67 -2.16 3.56; C8 -2.76 -2.16 4.14; H9 -2.54 -2.48 5.17; H10 -2.91 -1.07 4.15; H11 -3.71 -2.63 3.82; N12 -1.91 -2.04 1.85; C13 -1.74 -0.69 1.58; H14 -3.04 -0.11 1.05; C15 -1.10 0.25 2.43; H16 -0.79 0.03 3.46; N17 -0.84 1.49 1.89; C18 -0.23 2.56 2.73; H19 0.06 3.35 2.01; C20 -1.30 3.12 3.66; H21 -2.18 3.44 3.08; H22 -1.62 2.36 4.39; H23 -0.90 3.98 4.20; C24 1.03 2.10 3.46; H25 0.81 1.37 4.25; H26 1.75 1.65 2.75; H27 1.51 2.97 3.92; Si(s) -0.17 -0.23 -1.52; Co(s) 0.83 -2.10 -0.57; Co(s) 0.94 1.68 -0.75; Co(s) -2.28 -0.23 -0.33; Si(s) -1.31 -2.41 0.19; Si(s) -1.28 1.83 0.11; Si(s) 2.12 -0.26 0.14; Si(s) -4.62 -0.23 0.01"}}, "notes": ["Whatever has over nine atoms other than H is in a wider cell than the rest. Each energy is taken against its own cell's clean slab."], "run_times": ["a search for a fragment's poses with the learned potential PET-MAD (171 atoms): 2,265 s on 16 vCPUs (AMD EPYC).", "a search for a step's saddles with the learned potential PET-MAD (171 atoms): 3,080 s on 16 vCPUs (AMD EPYC).", "rev-vdW-DF2 search for a saddle and its ends in our DFT code, with the learned potential PET-MAD choosing the steps, 2 runs (171 atoms): 852 to 2,129 s each on 16 vCPUs (AMD EPYC).", "rev-vdW-DF2 relaxation of a slab in our DFT code (144 atoms): 66 s on 16 vCPUs (AMD EPYC).", "rev-vdW-DF2 single point on a slab in our DFT code, with a search for lower electronic states, 3 runs (144 to 171 atoms): 41 to 1,046 s each on 16 vCPUs (AMD EPYC).", "r²SCAN+rVV10 single point on a slab in our DFT code, with a search for lower electronic states, 2 runs (144 to 171 atoms): 256 to 306 s each on 16 vCPUs (AMD EPYC).", "optB88-vdW single point on a slab in our DFT code, with a search for lower electronic states, 2 runs (144 to 171 atoms): 76 to 121 s each on 16 vCPUs (AMD EPYC).", "RPBE single point on a slab in our DFT code, with a search for lower electronic states, 2 runs (144 to 171 atoms): 65 to 88 s each on 16 vCPUs (AMD EPYC).", "searches for saddles and their ends with a learned potential, and not DFT (171 atoms): 22 s on one shared H100.", "rev-vdW-DF2 force constants of an adsorbate by finite differences in our DFT code, 5 runs (171 atoms): 839 to 1,408 s each on 16 vCPUs (AMD EPYC, Intel Xeon)."]}